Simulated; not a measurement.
{"formula": "MgSiAs2", "space_group": "I-42d", "property": "surface energy and band edges", "of": {"face": "(0 0 1)", "termination": "half a plane of As, with MgSi at 1.33 Å beneath it as cut"}, "method": {"name": "r²SCAN on a slab, with HSE06 for the band edges that are marked so", "program": "dft", "known_error": "In our tests on ten faces, ionisation energies were on average 0.4 eV off in HSE06 and 0.8 in r²SCAN, and up to 1.1 and 1.7 too low (MgO), and seven faces' affinities 0.3 and 0.4 eV off on average, and up to 0.9 and 1.2; the surface energy is untested."}, "notes": ["The band edges are the crystal's own, and leave out the face's states in the gap.", "The cut leaves half of one plane on each side, and a face that ends in a whole plane can have very different values.", "The cut breaks 5.7 Mg–As (2.62 Å) and 5.7 Si–As (2.36 Å) bonds per nm², for the two new faces together.", "The slab is bare and stoichiometric. A learned potential (PET-OMat) chose its cut and starting positions, from which r²SCAN relaxed it, with its middle held. A reconstruction may have been missed.", "The remaining notes are on the crystal's structure and ground state.", "The gap in r²SCAN is typically 20 to 30% too narrow, by our tests."], "caution": "Some of these results are doubtful; see the notes after them.", "structure": {"cell": {"a": 5.917, "c": 10.686}, "sites": [["Mg", "4a", 0, 0, 0], ["Si", "4b", 0, 0, 0.5], ["As", "8d", 0.2865, 0.25, 0.125]], "relaxed_in": "r²SCAN", "starting_structure": "a calculated one from the Materials Project", "slab": {"atoms": 64, "thickness_A": 21.4, "surface_cell": {"a": 5.92, "b": 11.84, "gamma": 90.0}}}, "values": {"surface_energy_J_per_m2": 1.0, "ionisation_energy_eV": 5.54, "electron_affinity_eV": 4.02, "ionisation_energy_hse06_eV": 5.74, "electron_affinity_hse06_eV": 3.93, "gap_at_face_eV": 0.61, "filled_surface_states_above_valence_top_eV": 0.43, "empty_surface_states_below_conduction_bottom_eV": 0.48, "tensile_surface_stress_averaged_over_directions_N_per_m": 1.2, "outer_atoms_move_out_from_slab_middle_A": {"As": {"least": 0.05, "greatest": 0.16}}}, "ground_state": {"method": "r²SCAN", "program": "dft", "energy_above_hull_meV_per_atom": 0, "magnetic_order": "none"}, "notes_on_the_results": {"notes": ["Relaxing forms new As–As bonds of 2.55 Å.", "It moves Si atoms by up to 1.2 Å, so the values are of a face that has rearranged, and may no longer end as it was cut."]}, "run_times": {"this_property": ["The learned potential PET-OMat, first guess at the structure, which DFT may not use (8 atoms): 8 s on 4 vCPUs (Intel Xeon).", "The learned potential PET-OMat, screening and relaxations of candidate slabs, 3 runs (at most 128 atoms): from 50 s (1 face) to 6.0 min (13 faces) on 16 vCPUs, summing to 7.7 min.", "r²SCAN relaxation in a fixed cell, 8 runs (cell with vacuum): from 35 s (24 atoms, 9 k-points, 3 steps) to 12 min (64 atoms, 12 k-points, 6 steps) on 16 vCPUs (AMD EPYC), summing to 34 min.", "r²SCAN single point, 9 runs: from 11 s (8 atoms, 54 k-points) to 4.0 min (8 atoms, 1,040 k-points) on 4 vCPUs, summing to 10 min.", "r²SCAN single point, 19 runs: from 12 s (16 atoms, 105 k-points) to 8.3 min (64 atoms, 48 k-points, cell with vacuum) on 16 vCPUs, summing to 30 min.", "r²SCAN single point with band energies, 4 runs (cell with vacuum): from 3.1 min (40 atoms, 9 k-points, bands at 20 k-points) to 5.2 min (64 atoms, 15 k-points, bands at 18 k-points) on 16 vCPUs, summing to 18 min.", "r²SCAN single point with band energies (8 atoms, 75 k-points, bands at 1 k-point): 10 s on 4 vCPUs (Intel Xeon).", "HSE06 single point with band energies (8 atoms, 75 k-points, bands at 3 k-points): 28 s on 16 vCPUs (AMD EPYC).", "HSE06 single point, 4 runs (cell with vacuum): from 1.8 min (24 atoms, 4 k-points) to 1.8 h (48 atoms, 6 k-points) on 16 vCPUs (AMD EPYC), summing to 2.5 h.", "Together these used 65 vCPU-hours.", "These runs were for 6 cuts of its faces together."]}}